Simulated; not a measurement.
{"formula": "Zr2Ir5Si3", "space_group": "Cmc2_1", "property": "relaxed structure and formation energy", "method": {"name": "r²SCAN", "program": "our DFT code", "known_error": "On alloys and other crystals with few anions or none in our tests, it missed measured formation enthalpies by 0.05 eV per atom and volumes by 1.5% on average. Its competing phases and elements may have used any of our builds. Put on one zero, their energies agreed within 0.13 meV per atom in nine of ten, but about one magnetic run in fifty ended in another state."}, "notes": ["A learned potential took the relaxation's first steps, and DFT finished it. No distortion of lower symmetry was looked for, except any that an order of spins or orbitals brings, so the crystal may be unstable against one.", "The values with spin–orbit coupling rest on a further run, with no atom moved. All the others leave it out. In our tests on six compounds, our DFT code and VASP differed by 0.01 eV per atom on average in the coupling's effect on the formation energy.", "The hull is built from a list of measured and predicted phases of these elements, in the same method. Most of those were relaxed by a learned potential and then loosely by DFT, which in a few left the potential's cell as it was.", "In our tests the cohesive energies of 22 transition metals missed by 0.4 eV per atom on average, and a compound carries its elements' errors in proportion.", "The states at the Fermi level are averaged over about 0.1 eV.", "A label such as Zr1 counts that element's sites, in the structure's order.", "The formation energy is relative to ω-Zr (lower in r²SCAN than its usual form), fcc Ir and diamond Si.", "Our list of phases has no other structure of this formula, so none was compared."], "structure": {"cell": {"a": 3.931, "b": 23.476, "c": 6.552}, "sites": [["Zr", "4a", 0, 0.0231, 0], ["Zr", "4a", 0, 0.3245, 0.027], ["Ir", "4a", 0, 0.097, 0.3601], ["Ir", "4a", 0, 0.2075, 0.2525], ["Ir", "4a", 0, 0.2068, 0.8362], ["Ir", "4a", 0, 0.3729, 0.5463], ["Ir", "4a", 0, 0.4443, 0.1649], ["Si", "4a", 0, 0.1119, 0.7473], ["Si", "4a", 0, 0.2674, 0.5433], ["Si", "4a", 0, 0.457, 0.7949]], "relaxed_in": "r²SCAN", "before_relaxation": {"source": "a calculated one from the Alexandria database", "space_group": "Cmc2_1", "cell": {"a": 3.95, "b": 23.664, "c": 6.592}, "sites": [["Zr", "4a", 0, 0.0233, 0], ["Zr", "4a", 0, 0.3249, 0.0277], ["Ir", "4a", 0, 0.0971, 0.3606], ["Ir", "4a", 0, 0.2069, 0.2519], ["Ir", "4a", 0, 0.2072, 0.836], ["Ir", "4a", 0, 0.3729, 0.5473], ["Ir", "4a", 0, 0.4441, 0.1664], ["Si", "4a", 0, 0.1119, 0.7495], ["Si", "4a", 0, 0.2672, 0.5424], ["Si", "4a", 0, 0.4574, 0.7953]]}}, "values": {"formation_energy_eV_per_atom": -0.938, "energy_above_hull_meV_per_atom": 87, "cohesive_energy_eV_per_atom": 7.04, "band_gap_eV": 0.0, "states_at_fermi_level_per_eV_per_atom": 0.35, "unenhanced_sommerfeld_coefficient_mJ_per_K2_per_mol_of_atoms": 0.84, "density_g_per_cm3": 13.49, "volume_Å3_per_atom": 15.12, "magnetic_order": "none", "formation_energy_with_spin_orbit_eV_per_atom": -0.92, "band_gap_with_spin_orbit_eV": 0.0, "states_at_fermi_level_with_spin_orbit_per_eV_per_atom": 0.36, "dimensions_of_bonding": 3, "is_polar": true, "nearest_neighbours_Å": {"Ir–Si": 2.3, "Zr–Si": 2.66, "Zr–Ir": 2.77}, "neighbours": {"Zr1": "5 Si (1 at 2.66, 2 at 2.80 and 2 at 2.84 Å), 8 Ir at 2.91 to 3.15 Å and 2 Zr at 3.45 Å", "Zr2": "10 Ir at 2.77 to 3.35 Å and 4 Si (2 at 2.86 and 2 at 2.92 Å)", "Ir1": "3 Si (2 at 2.38 and 1 at 2.56 Å), 5 Ir (1 at 2.69, 2 at 2.93 and 2 at 2.96 Å) and 4 Zr (2 at 2.91, 1 at 2.93 and 1 at 2.96 Å) [distorted cuboctahedron]", "Ir2": "3 Si (1 at 2.37 and 2 at 2.47 Å), 6 Ir at 2.69 to 3.04 Å and 3 Zr (2 at 2.77 and 1 at 3.12 Å)", "Ir3": "4 Si (1 at 2.30, 1 at 2.39 and 2 at 2.46 Å), 5 Ir (1 at 2.73, 2 at 2.86 and 2 at 3.04 Å) and 3 Zr (2 at 2.92 and 1 at 3.03 Å)", "Ir4": "4 Si (1 at 2.48, 1 at 2.56 and 2 at 2.80 Å), 7 Ir (2 at 2.93, 1 at 3.01 and 4 at 3.04 Å) and 3 Zr (2 at 3.15 and 1 at 3.35 Å)", "Ir5": "4 Si (2 at 2.43, 1 at 2.44 and 1 at 2.47 Å), 5 Zr (2 at 2.91, 1 at 2.95 and 2 at 3.05 Å) and 3 Ir (2 at 2.96 and 1 at 3.01 Å) [distorted cuboctahedron]", "Si1": "6 Ir at 2.30 to 2.80 Å and 3 Zr (1 at 2.66 and 2 at 2.86 Å)", "Si2": "7 Ir at 2.37 to 2.48 Å and 2 Zr at 2.92 Å", "Si3": "5 Ir at 2.38 to 2.56 Å and 4 Zr (2 at 2.80 and 2 at 2.84 Å)"}, "shortest_distances_of_other_pairs_Å": {"Si–Si": 3.85}, "lowest_mixture_of_other_formulas": [{"formula": "Zr3Ir7Si4", "space_group": "C2/m", "share_of_atoms": 0.764, "formation_energy_eV_per_atom": -1.044, "structure_is_by_analogy": true}, {"formula": "Zr4Ir13Si9", "space_group": "Pmmn", "share_of_atoms": 0.236, "formation_energy_eV_per_atom": -0.964, "structure_is_by_analogy": true}], "energy_above_that_mixture_meV_per_atom": 87}, "notes_on_the_results": {"notes": ["The relaxed crystal is itself among the listed phases, one from Alexandria.", "No lower state came from starting with parallel or opposed spins."]}, "run_times": {"relaxation_and_ground_state": ["The learned potential PET-MAD, first guess at the structure, which DFT may not use (20 atoms): 14 s on 4 vCPUs (AMD EPYC).", "Our DFT code, r²SCAN single point, 2 runs (20 atoms): 31 s (36 k-points, spin-polarised) and 31 s (120 k-points, light settings) on 4 vCPUs (AMD EPYC).", "Our DFT code, r²SCAN single point, 10 runs (20 atoms): from 18 s (120 k-points, spin-polarised, light settings) to 34 s (360 k-points) on 16 vCPUs (AMD EPYC), summing to 3.9 min.", "Our DFT code, r²SCAN relaxation (20 atoms, 120 k-points, 7 steps): 38 s on 16 vCPUs (AMD EPYC).", "Our DFT code, r²SCAN single point with band energies (20 atoms, 144 k-points, bands at 174 k-points): 36 s on 16 vCPUs (AMD EPYC).", "Our DFT code, r²SCAN single point with density of states (20 atoms, 100 k-points, 800-point k-mesh for the density of states): 31 s on 16 vCPUs (AMD EPYC).", "Our DFT code, r²SCAN+SOC single point with density of states (20 atoms, 100 k-points, 800-point k-mesh for the density of states): 2.3 min on 16 vCPUs (AMD EPYC).", "Together these used 2.2 vCPU-hours."]}}